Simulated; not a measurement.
{"formula": "Sr2AgIn6", "space_group": "P-3m1", "property": "Bader charges", "method": {"name": "r²SCAN, with Bader's analysis of the density", "program": "our DFT code", "known_error": "In our tests on over 100 crystals, our DFT code's and VASP's mean charges of an element differed by 0.01 e in the median, and by about 0.3 e at most, in perchlorates, where our DFT code's match a calculation with all the electrons."}, "notes": ["A Bader charge is not an oxidation state: in a salt it's usually smaller, and in an alloy it also counts how the atoms share the space.", "Our own script averages the atoms' charges, and gives any maximum of the density on a bond between two like atoms of a non-metal or metalloid to those atoms.", "Electrons between the atoms, as in an electride, count as an atom's unless the density has a maximum there."], "values": {"mean_charges_e": {"Sr": 1.33, "Ag": -0.57, "In": -0.35}, "mean_basin_volumes_Å3": {"Sr": 21.2, "Ag": 25.3, "In": 29.5}}, "structure": {"cell": {"a": 6.565, "c": 6.556}, "sites": [["Sr", "2d", "1/3", "2/3", 0.1419], ["Ag", "1a", 0, 0, 0], ["In", "6i", 0.1731, 0.8269, 0.6756]], "relaxed_in": "r²SCAN", "starting_structure": "a calculated one from the Alexandria database"}, "ground_state": {"method": "r²SCAN", "program": "our DFT code", "energy_above_hull_meV_per_atom": 44, "magnetic_order": "none"}, "run_times": {"this_property": ["Our DFT code, r²SCAN single point with Bader charges (9 atoms, 486 k-points): 25 s on 4 vCPUs (AMD EPYC)."]}}